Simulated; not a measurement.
{"formula": "RhPtZn", "space_group": "Cm", "property": "orbital make-up of the electronic states", "method": {"name": "r²SCAN, with Löwdin's projections of the states", "program": "our DFT code", "known_error": "In our tests on 61 crystals, our DFT code and VASP agreed within 0.05 eV on a centre and 1 point on a share nine times in ten, but another choice of orbitals often changes a share by 10 to 60% of itself, and typically moves a centre by 0.1 eV, or by 0.3 for an early metal's d and 0.7 for a metal's p."}, "notes": ["Our DFT code projects the states on free atoms' orbitals, made orthogonal by Löwdin's method, and our own script averages over energy, so counts and shares are approximate.", "A shell's centre is the mean energy of the middle 80% of its filled states, over all its element's atoms, and its marks are the means around their 10% and 90% points. Its count includes its share of the bonds, so a formally empty shell has one too.", "In our tests against measurement (in arXiv:1505.05245 and arXiv:2007.11150), r²SCAN put the d states of Zn and Cd 1.6 to 3.2 eV too high.", "Energies are from the Fermi level, and states are counted down to −12 eV, or −17 for Zn 3d. A shell may have gaps between its marks, so its centre is a mean and needn't be a level. Weight in a distant band can pull a mark far out, and the centre too.", "Densities of states are of both spins, and are converged to about 5%, except beside narrow peaks and in dips. Those at the Fermi level are averaged over about 0.1 eV, so beside a steep edge they take in its tail.", "The rest of the states lies in shells that aren't named, such as most elements' outer s, or in no orbital, as between the atoms. Most metals' empty p shells aren't projected on, so their neighbours' counts and shares take in part of that weight.", "These states are calculated without spin–orbit coupling, which would split Pt 5d."], "values": {"filled_shells": {"Rh 4d": {"electrons_per_atom": 8.4, "centre_eV": -2.51, "lower_mark_eV": -5.3, "upper_mark_eV": -0.6}, "Pt 5d": {"electrons_per_atom": 9.1, "centre_eV": -3.52, "lower_mark_eV": -6.0, "upper_mark_eV": -1.1}, "Zn 3d": {"electrons_per_atom": 10.0, "centre_eV": -7.32, "lower_mark_eV": -7.8, "upper_mark_eV": -6.3}}, "states_at_the_fermi_level_per_eV_per_atom": 0.52, "mean_states_per_eV_per_atom_in_ranges_from_the_fermi_level": {"−1.5 to 0 eV": 1.0, "−0.3 to 0 eV": 0.58, "0 to 0.3 eV": 0.55, "0 to 1.5 eV": 0.49}, "shares_at_the_fermi_level_percent": {"Rh 4d": 57, "Pt 5d": 27, "Zn 3d": 1, "the rest": 15}, "states_at_the_fermi_level_per_eV_per_atom_of_its_element": {"Rh 4d": 0.9, "Pt 5d": 0.43, "Zn 3d": 0.009}}, "structure": {"cell": {"a": 14.029, "b": 2.749, "c": 4.635, "beta": 108.21}, "sites": [["Rh", "2a", 0, 0, 0], ["Rh", "2a", 0.3329, 0, 0.7005], ["Pt", "2a", 0.5001, 0, 0.5007], ["Pt", "2a", 0.6742, 0, 0.3216], ["Zn", "2a", 0.1637, 0, 0.8194], ["Zn", "2a", 0.8392, 0, 0.1914]], "relaxed_in": "r²SCAN", "starting_structure": "a calculated one from the Alexandria database"}, "ground_state": {"method": "r²SCAN", "program": "our DFT code", "energy_above_hull_meV_per_atom": 78, "magnetic_order": "none"}, "notes_on_the_results": {"notes": ["Within 1.5 eV of the Fermi level the density of states, per eV and atom and averaged over about 0.1 eV, is highest (1.23) at −1.20 eV. Within 1.5 eV of the Fermi level it is lowest (0.33) at the upper end of that range."]}, "run_times": {"this_property": ["Our DFT code, r²SCAN single point with density of states (6 atoms, 1,352 k-points, 8,640-point k-mesh for the density of states): 3.1 min on 16 vCPUs (Intel Xeon)."]}}